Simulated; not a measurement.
{"material": "amorphous SiO₂/largely crystalline HfO₂ with an oxide layer of 75% Ce and 25% Sr", "family": "dipole layers between amorphous silica and largely crystalline hafnia", "design": {"dopant": "Sr", "codopant": "Ce", "share": 75}, "added_cations_1e14_per_cm2": {"Ce": 5.44, "Sr": 1.81}, "method": "Learned potentials made this structure. NEP89 quenched the two films, and PET-MAD relaxed them, and then, with every mass set to 25 u, melted the middle of the stack at 5000 K, held it at 3200 K for 4.5 ps, cooled it to 1400 K in 9 ps and then to 100 K, and relaxed it. r²SCAN at 500 eV (PAW, Γ point, dipole correction) then relaxed it for up to 12 steps, towards 0.12 eV/Å. Atoms tagged 0 stayed where the potentials put them, and those tagged 2 moved as one body. The undoped stacks' and crystalline oxides' values were calculated beforehand in the DFT code, with the same PAW files. A threshold shift is the vacuum step of a blank, which is the same stack with a layer of HfO₂, less this stack's.", "check_against_measurements": "This method missed its check: for six elements, differences between mean shifts were 0.32 V off, where 0.25 was allowed and predicting no change gives 0.44. That supports a large change's direction, and not its size. The other quantities are unchecked. No measured shift was compared for Ce. Measured with Sr alone, in other stacks: the most negative of five caps of unknown dose (Kirsch et al., Applied Physics Letters, 2008), whose shifts were 0.25 to 0.6 V in size (Sivasubramani et al., VLSI Symposium 2007).", "limits": "There is no silicon channel, gate metal or fixed charge, and the layer was put at the interface by hand. The potentials have no explicit long-range electrostatics. PET-MAD's energies favour large dipoles more than r²SCAN's do, so it probably exaggerates differences between layers. The slab's free faces can set its gap. The melt's height is fixed by an assumed volume for each oxide, which the added thickness mostly repeats.", "note": "This is one small glass. Its step scatters from glass to glass by 0.6 to 1.2 V, depending on the layer, so only the mean of many is a prediction. A state's shares are as the DFT code divides it among the atoms, and another division would give other shares.", "zero_of_the_shifts": "The blank only adds HfO₂ to HfO₂, which should shift nothing, yet its vacuum step lies 0.26 ± 0.05 V from that of the stack with no layer, for an unknown cause. So the zero of these shifts is unsure by about that much, and those from the blank were mostly more negative than the measured ones.", "threshold_shift_of_all_cells_V": {"mean": -0.599, "standard_error": 0.063, "cells": 122, "mean_from_the_stack_with_no_layer": -0.347}, "r2SCAN": {"vacuum_step_hafnia_less_silica_eV": -0.466, "slab_gap_eV": 0.667, "highest_filled_state_shares": {"O": 0.94, "Si": 0.05, "Hf": 0.0, "Sr": 0.0, "Ce": 0.01}, "lowest_empty_state_shares": {"O": 0.04, "Si": 0.0, "Hf": 0.0, "Sr": 0.0, "Ce": 0.96}, "threshold_shift_V": -1.16, "largest_force_left_eV_per_angstrom": 0.084, "dopants": {"Ce": {"effective_coordination_number": 4.86, "oxygen_bond_angstrom": 2.215, "share_of_its_oxygens_on_Si": 0.64, "share_of_its_oxygens_on_Hf": 0.36}, "Sr": {"effective_coordination_number": 5.58, "oxygen_bond_angstrom": 2.595, "share_of_its_oxygens_on_Si": 0.91, "share_of_its_oxygens_on_Hf": 0.27}}, "Si_O_Si_bridges": 36, "oxygens_on_one_Si": 25, "O_O_bonds": 0}, "structure_from_the_learned_potentials": {"cell_angstrom": [10.5, 10.5, 30.0], "elements": "O O O Si O Si Si Si O O O O O O Si O Si Si O O O O O O Si O Si O O Si Si Si O Si O O O Si Si O O O O O O O O Si O O O Si O Si O O O O O O Si O Si O Si O Si O Si O Si O O O O O O O Hf O O O O O O Hf Hf Hf O Hf O Hf O O Hf O O O O O O O O O O Hf O O Hf O O O O Hf O Hf Hf O O O O Hf O Hf O O Hf O O O Hf Hf O O Hf Hf Hf Hf O Hf Hf O O Hf O O O O Sr O O O O Ce O O Ce Ce O O O Ce Ce Sr Ce O", "tags": "1010001111111110011110001100010101011111001110111010111000000010011100001121121121221222111112221212112112221122111122222121122111112122222122211111111111111111111111", "positions_angstrom": [[2.719, 9.607, 11.029], [4.009, 0.845, 6.045], [6.072, 4.069, 16.891], [4.506, 9.771, 6.16], [3.148, 3.468, 6.512], [2.521, 4.906, 7.109], [4.507, 6.182, 9.718], [8.287, 3.067, 9.208], [5.099, 0.661, 12.848], [0.649, 8.063, 10.536], [10.389, 6.038, 13.342], [0.434, 2.099, 12.114], [3.11, 7.089, 10.097], [7.048, 8.284, 11.866], [7.524, 5.042, 14.011], [4.399, 2.02, 8.405], [7.486, 9.611, 6.351], [5.382, 3.084, 9.322], [3.502, 3.079, 12.12], [5.542, 2.213, 10.717], [7.868, 0.296, 11.869], [7.993, 0.663, 6.21], [10.472, 0.589, 6.594], [8.596, 8.468, 5.937], [7.422, 9.53, 10.969], [7.373, 5.916, 12.658], [9.773, 7.464, 6.493], [3.448, 8.718, 5.449], [9.188, 4.302, 8.622], [5.119, 4.474, 15.606], [3.411, 1.947, 7.107], [0.773, 7.339, 13.737], [0.634, 7.739, 5.603], [2.864, 2.842, 16.69], [2.069, 1.305, 7.766], [9.682, 7.37, 16.982], [1.558, 4.74, 11.611], [1.118, 1.9, 13.621], [2.246, 8.048, 11.041], [6.807, 3.095, 8.56], [2.666, 6.396, 6.401], [0.243, 10.16, 8.99], [8.793, 9.037, 10.176], [5.205, 4.634, 9.741], [1.636, 6.977, 15.111], [9.349, 5.873, 6.42], [6.107, 9.88, 10.056], [2.579, 4.221, 12.784], [2.463, 0.952, 13.393], [8.902, 1.745, 8.488], [6.028, 4.362, 14.251], [9.834, 4.478, 7.134], [5.112, 6.429, 11.302], [9.454, 2.916, 18.272], [8.38, 3.13, 10.818], [1.863, 9.152, 7.289], [10.144, 7.732, 8.07], [6.03, 9.548, 5.578], [9.42, 3.087, 6.328], [0.948, 4.583, 7.283], [9.185, 1.55, 6.888], [3.348, 5.159, 8.466], [6.182, 7.002, 12.321], [7.209, 9.273, 7.914], [2.166, 7.961, 6.174], [3.373, 5.348, 13.562], [10.173, 8.685, 9.386], [0.005, 8.701, 13.997], [1.078, 0.036, 7.65], [4.611, 9.432, 7.758], [5.838, 8.989, 8.712], [5.655, 7.423, 9.1], [8.0, 8.597, 18.463], [2.979, 7.788, 20.708], [1.659, 4.262, 24.499], [9.504, 4.148, 17.199], [0.618, 4.31, 20.934], [4.098, 0.753, 24.549], [1.53, 2.498, 20.388], [5.97, 4.335, 20.752], [1.694, 2.516, 22.542], [6.548, 1.672, 14.863], [1.658, 0.762, 24.495], [6.911, 7.757, 24.5], [5.68, 0.705, 20.859], [5.536, 4.256, 23.026], [0.288, 4.259, 23.023], [8.204, 6.005, 24.123], [2.457, 1.348, 16.235], [4.553, 0.645, 19.029], [5.969, 2.352, 18.899], [4.356, 7.819, 19.325], [8.249, 0.587, 20.316], [4.101, 4.255, 24.55], [5.536, 0.754, 23.027], [9.349, 0.758, 24.551], [7.97, 5.863, 15.312], [1.696, 9.507, 22.541], [1.879, 4.102, 16.698], [9.352, 4.257, 24.549], [3.108, 4.055, 20.42], [8.599, 3.343, 19.598], [9.667, 2.51, 22.733], [0.582, 0.757, 20.971], [0.443, 2.438, 18.691], [8.202, 9.505, 24.125], [9.672, 9.51, 22.736], [4.419, 2.505, 22.736], [3.689, 7.087, 14.52], [1.521, 3.484, 13.89], [6.946, 6.008, 22.54], [9.67, 6.008, 22.73], [5.676, 9.433, 18.995], [6.701, 2.106, 16.843], [8.366, 7.803, 20.814], [7.234, 2.237, 20.483], [8.201, 2.507, 24.126], [4.421, 9.504, 22.733], [6.947, 9.502, 22.542], [6.911, 4.259, 24.496], [1.66, 7.756, 24.493], [7.204, 9.437, 20.341], [1.697, 6.004, 22.537], [1.894, 5.911, 20.394], [0.75, 6.229, 18.758], [4.421, 6.005, 22.733], [0.285, 0.761, 23.026], [3.226, 9.442, 18.75], [3.595, 9.05, 15.196], [4.047, 3.23, 15.552], [1.745, 9.609, 20.299], [4.611, 4.332, 19.145], [9.352, 7.755, 24.546], [2.93, 0.986, 20.163], [0.288, 7.756, 23.021], [5.539, 7.754, 23.026], [2.952, 6.004, 24.122], [2.951, 2.506, 24.125], [4.101, 7.754, 24.55], [9.818, 7.717, 19.217], [2.952, 9.504, 24.124], [6.944, 2.505, 22.543], [6.908, 0.756, 24.496], [7.135, 6.168, 20.449], [8.533, 1.778, 17.481], [5.23, 0.74, 17.004], [0.442, 9.347, 18.804], [0.527, 7.722, 20.896], [10.253, 10.229, 12.259], [8.462, 6.029, 18.965], [2.08, 7.616, 12.655], [5.753, 7.697, 20.894], [4.6, 5.971, 15.941], [0.406, 5.594, 16.623], [0.073, 1.102, 14.501], [3.606, 2.785, 18.146], [4.216, 0.48, 14.979], [7.53, 6.869, 17.188], [5.428, 7.463, 13.67], [5.89, 6.249, 18.792], [3.442, 6.003, 18.894], [10.094, 4.245, 12.055], [6.825, 2.089, 12.69], [0.545, 9.993, 16.251], [3.616, 1.085, 11.39], [8.432, 3.752, 13.566]]}, "structure_after_r2SCAN": {"cell_angstrom": [10.5, 10.5, 30.0], "elements": "O O O Si O Si Si Si O O O O O O Si O Si Si O O O O O O Si O Si O O Si Si Si O Si O O O Si Si O O O O O O O O Si O O O Si O Si O O O O O O Si O Si O Si O Si O Si O Si O O O O O O O Hf O O O O O O Hf Hf Hf O Hf O Hf O O Hf O O O O O O O O O O Hf O O Hf O O O O Hf O Hf Hf O O O O Hf O Hf O O Hf O O O Hf Hf O O Hf Hf Hf Hf O Hf Hf O O Hf O O O O Sr O O O O Ce O O Ce Ce O O O Ce Ce Sr Ce O", "tags": "1010001111111110011110001100010101011111001110111010111000000010011100001121121121221222111112221212112112221122111122222121122111112122222122211111111111111111111111", "positions_angstrom": [[2.677, 9.485, 10.952], [4.009, 0.845, 6.045], [5.952, 3.491, 16.636], [4.506, 9.771, 6.16], [3.148, 3.468, 6.512], [2.521, 4.906, 7.109], [4.49, 6.166, 9.655], [8.231, 3.068, 9.122], [5.031, 0.563, 12.617], [0.599, 8.014, 10.505], [10.254, 5.95, 13.19], [0.199, 2.043, 11.911], [3.076, 7.042, 9.999], [7.075, 8.13, 11.866], [7.447, 4.768, 13.838], [4.399, 2.02, 8.405], [7.486, 9.611, 6.351], [5.4, 3.106, 9.264], [3.186, 2.952, 11.466], [5.589, 2.215, 10.632], [7.906, 0.133, 11.886], [7.993, 0.663, 6.21], [10.472, 0.589, 6.594], [8.596, 8.468, 5.937], [7.421, 9.398, 10.977], [7.334, 5.643, 12.472], [9.773, 7.464, 6.493], [3.448, 8.718, 5.449], [9.188, 4.302, 8.622], [5.048, 3.97, 15.36], [3.411, 1.947, 7.107], [0.749, 7.144, 13.671], [0.634, 7.739, 5.603], [2.843, 2.344, 16.405], [2.069, 1.305, 7.766], [9.757, 6.923, 16.629], [1.385, 4.773, 11.272], [1.05, 1.863, 13.328], [2.195, 7.936, 10.972], [6.783, 3.098, 8.415], [2.666, 6.396, 6.401], [0.243, 10.16, 8.99], [8.758, 8.96, 10.128], [5.258, 4.654, 9.665], [1.658, 6.507, 14.892], [9.349, 5.873, 6.42], [6.098, 9.827, 10.092], [2.467, 4.123, 12.305], [2.373, 0.903, 13.038], [8.902, 1.745, 8.488], [5.984, 3.988, 14.004], [9.834, 4.478, 7.134], [5.052, 6.438, 11.252], [9.523, 2.304, 17.921], [8.226, 3.096, 10.724], [1.863, 9.152, 7.289], [10.144, 7.732, 8.07], [6.03, 9.548, 5.578], [9.42, 3.087, 6.328], [0.948, 4.583, 7.283], [9.185, 1.55, 6.888], [3.348, 5.159, 8.466], [6.199, 6.829, 12.266], [7.209, 9.273, 7.914], [2.166, 7.961, 6.174], [3.449, 5.114, 13.048], [10.157, 8.681, 9.366], [0.071, 8.53, 14.042], [1.078, 0.036, 7.65], [4.611, 9.432, 7.758], [5.838, 8.989, 8.712], [5.655, 7.423, 9.1], [8.329, 8.32, 18.179], [3.116, 7.147, 20.39], [1.797, 3.621, 24.139], [9.518, 3.472, 16.797], [0.729, 3.664, 20.546], [4.236, 0.112, 24.189], [1.661, 1.868, 20.028], [6.113, 3.717, 20.381], [1.832, 1.874, 22.182], [6.656, 1.347, 14.593], [1.796, 0.121, 24.136], [7.049, 7.115, 24.14], [5.823, 0.028, 20.468], [5.674, 3.615, 22.666], [0.426, 3.617, 22.664], [8.342, 5.364, 23.764], [2.443, 0.838, 15.969], [4.698, -0.044, 18.656], [6.037, 1.734, 18.565], [4.492, 7.162, 19.018], [8.39, 0.026, 20.034], [4.239, 3.614, 24.19], [5.674, 0.113, 22.667], [9.487, 0.117, 24.192], [7.848, 5.524, 15.169], [1.834, 8.865, 22.182], [1.83, 3.562, 16.4], [9.49, 3.616, 24.189], [3.234, 3.427, 20.094], [8.65, 2.783, 19.216], [9.805, 1.868, 22.374], [0.746, 0.13, 20.609], [0.496, 1.757, 18.313], [8.34, 8.864, 23.765], [9.81, 8.869, 22.376], [4.557, 1.864, 22.376], [3.668, 6.658, 14.27], [1.492, 3.451, 13.512], [7.084, 5.366, 22.18], [9.808, 5.366, 22.37], [5.879, 8.741, 18.558], [6.759, 1.582, 16.575], [8.491, 7.184, 20.433], [7.331, 1.636, 20.147], [8.339, 1.866, 23.766], [4.559, 8.863, 22.374], [7.085, 8.86, 22.183], [7.048, 3.618, 24.136], [1.798, 7.114, 24.133], [7.358, 8.862, 20.022], [1.835, 5.362, 22.177], [2.004, 5.275, 20.039], [0.835, 5.613, 18.393], [4.559, 5.363, 22.373], [0.423, 0.119, 22.666], [3.408, 8.803, 18.435], [3.538, 8.668, 14.773], [3.976, 2.73, 15.193], [1.93, 8.997, 19.979], [4.727, 3.714, 18.806], [9.49, 7.114, 24.186], [3.087, 0.371, 19.775], [0.426, 7.115, 22.661], [5.677, 7.113, 22.666], [3.09, 5.363, 23.762], [3.089, 1.865, 23.765], [4.239, 7.113, 24.19], [10.002, 7.16, 18.878], [3.09, 8.862, 23.764], [7.082, 1.864, 22.184], [7.046, 0.114, 24.136], [7.284, 5.544, 20.061], [8.619, 1.108, 17.152], [5.318, 0.184, 16.616], [0.648, 8.768, 18.484], [0.672, 7.081, 20.541], [10.298, 10.054, 12.286], [8.54, 5.6, 18.475], [2.023, 7.431, 12.548], [5.908, 7.066, 20.545], [4.434, 5.426, 15.665], [0.322, 5.055, 16.287], [0.096, 1.085, 14.325], [3.639, 2.242, 17.81], [4.097, 0.079, 14.647], [7.562, 6.771, 16.923], [5.543, 7.128, 13.706], [6.021, 5.705, 18.419], [3.557, 5.373, 18.574], [9.96, 4.205, 11.842], [6.846, 1.938, 12.545], [0.246, 10.014, 16.282], [3.628, 0.947, 11.072], [8.43, 3.537, 13.42]]}, "run_times": ["melt and quench of 2 cells with the learned potential PET-MAD, 64 runs (166 atoms): 2,033 to 5,588 s each on 4 vCPUs (AMD EPYC, Intel Xeon).", "r²SCAN relaxation, 128 runs (166 atoms): 487 to 14,001 s each on 16 vCPUs (AMD EPYC, Intel Xeon).", "HSE06 single point, 4 runs (166 atoms): 531 to 1,068 s each on 16 vCPUs (AMD EPYC, Intel Xeon)."]}